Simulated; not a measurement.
{"formula": "YSn3", "space_group": "I4/mmm", "property": "Mössbauer parameters", "of": {"nucleus": "119Sn"}, "method": {"name": "r²SCAN", "program": "dft", "known_error": "In our tests its isomer shifts missed 27 measured ones by 0.12 mm/s on average, and its splittings were typically a quarter off, and too large for tin(II)."}, "notes": ["The parameters are for atoms at rest. Velocities are for the γ ray of 23.87 keV. The splitting has the sign of eQVzz, for the excited level's tabulated quadrupole moment Q of −132 mb (Stone, IAEA, INDC(NDS)-0833, 2021). A site's number counts its element's sites in the structure's order.", "The isomer shift is against CaSnO₃ or SnO₂, from the density at the nucleus by a straight line that is fitted to the measured shifts of 27 sites. How well it ranks similar crystals hasn't been tested.", "Spin–orbit coupling is left out, which can move the gradients at and beside Sn. In our tests it moved some heavy elements' by next to nothing, and Bi's in Bi₂Se₃ by over half.", "The remaining notes are on the crystal's structure and ground state.", "r²SCAN puts grey tin, the reference for Sn, about 0.1 eV per atom too far below white tin, the metal (against the real difference in Mehl et al., arXiv:2010.07168). So a metal's formation energy can be about 0.1 eV too high for each Sn atom, as our fit to measured intermetallics also finds, with a wide scatter. That changes its energy above the hull only where elemental Sn is a competing phase."], "caution": "The crystal's structure or ground state is in some doubt; see the notes after the results.", "structure": {"cell": {"a": 4.446, "c": 10.584}, "sites": [["Y", "2a", 0, 0, 0], ["Sn", "2b", 0, 0, 0.5], ["Sn", "4d", 0, 0.5, 0.25]], "relaxed_in": "r²SCAN", "starting_structure": "a calculated one from the Alexandria database"}, "values": {"sites": {"Sn1": {"isomer_shift_mm_per_s": 2.44, "quadrupole_splitting_mm_per_s": -2.64, "Vzz_1e21_V_per_m2": 31.8, "asymmetry": 0, "Vzz_axis": "along c"}, "Sn2": {"isomer_shift_mm_per_s": 2.48, "quadrupole_splitting_mm_per_s": 0.32, "Vzz_1e21_V_per_m2": -3.89, "asymmetry": 0, "Vzz_axis": "along c"}}, "mean_isomer_shift_mm_per_s": 2.47}, "ground_state": {"method": "r²SCAN", "program": "dft", "energy_above_hull_meV_per_atom": 109, "magnetic_order": "none"}, "notes_on_the_results": {"notes": ["By Löwdin's projections, Sn1's valence shell holds 1.51 s and 2.59 p electrons, of which the p orbital along the axis of Vzz holds 0.62 electrons, and the two across it 0.99 each on average; Sn2's valence shell holds 1.54 s and 2.55 p electrons, of which the p orbital along the axis of Vzz holds 0.90 electrons, and the two across it 0.82 each on average. These counts move charge from anions to cations, so they compare only between sites with like neighbours, and to about 0.03 electron. In our tests such counts followed large changes of a gradient, but not always those of about 10%. In a few test crystals an s electron was worth about +3.6 mm/s of shift, and a p electron −0.4.", "The remaining notes are on the crystal's structure and ground state.", "Another structure of this formula, one built by analogy with a form of YGe₃, in space group Cmcm, lies 104 meV per atom below the crystal."]}, "run_times": {"this_property": ["r²SCAN single point with electric field gradients (4 atoms, 9,375 k-points): 23 s on 16 vCPUs (Intel Xeon).", "r²SCAN single point with electric field gradients (4 atoms, 3,888 k-points): 27 s on 4 vCPUs (Intel Xeon).", "r²SCAN single point (4 atoms, 2,025 k-points): 30 s on 4 vCPUs (Intel Xeon).", "Together these used 9.9 vCPU-minutes."]}}